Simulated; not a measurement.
{"material": "amorphous SiO₂/largely crystalline HfO₂ with an oxide layer of 75% Al and 25% V", "family": "dipole layers between amorphous silica and largely crystalline hafnia", "design": {"dopant": "V", "codopant": "Al", "share": 75}, "added_cations_1e14_per_cm2": {"Al": 5.44, "V": 1.81}, "method": "Learned potentials made this structure. NEP89 quenched the two films, and PET-MAD relaxed them, and then, with every mass set to 25 u, melted the middle of the stack at 5000 K, held it at 3200 K for 4.5 ps, cooled it to 1400 K in 9 ps and then to 100 K, and relaxed it. r²SCAN at 500 eV (PAW, Γ point, dipole correction) then relaxed it for up to 12 steps, towards 0.12 eV/Å. Atoms tagged 0 stayed where the potentials put them, and those tagged 2 moved as one body. The undoped stacks' and crystalline oxides' values were calculated beforehand in the DFT code, with the same PAW files. A threshold shift is the vacuum step of a blank, which is the same stack with a layer of HfO₂, less this stack's.", "check_against_measurements": "This method missed its check: for six elements, differences between mean shifts were 0.32 V off, where 0.25 was allowed and predicting no change gives 0.44. That supports a large change's direction, and not its size. The other quantities are unchecked. Measured with Al alone, in other stacks: +40 mV for each 10¹⁴/cm² (Suarez-Segovia et al., IEEE Electron Device Letters), and +0.12 V for 0.56 nm of its oxide (Zheng et al., IEEE Transactions on Electron Devices, 2022). No measured shift was compared for V.", "limits": "There is no silicon channel, gate metal or fixed charge, and the layer was put at the interface by hand. The potentials have no explicit long-range electrostatics. PET-MAD's energies favour large dipoles more than r²SCAN's do, so it probably exaggerates differences between layers. The slab's free faces can set its gap. The melt's height is fixed by an assumed volume for each oxide, which the added thickness mostly repeats.", "note": "This is one small glass. Its step scatters from glass to glass by 0.6 to 1.2 V, depending on the layer, so only the mean of many is a prediction. A state's shares are as the DFT code divides it among the atoms, and another division would give other shares.", "zero_of_the_shifts": "The blank only adds HfO₂ to HfO₂, which should shift nothing, yet its vacuum step lies 0.26 ± 0.05 V from that of the stack with no layer, for an unknown cause. So the zero of these shifts is unsure by about that much, and those from the blank were mostly more negative than the measured ones.", "threshold_shift_of_all_cells_V": {"mean": 0.284, "standard_error": 0.077, "cells": 127, "mean_from_the_stack_with_no_layer": 0.555}, "r2SCAN": {"vacuum_step_hafnia_less_silica_eV": -1.528, "slab_gap_eV": 2.809, "highest_filled_state_shares": {"Si": 0.0, "O": 0.94, "Hf": 0.04, "Al": 0.0, "V": 0.02}, "lowest_empty_state_shares": {"Si": 0.02, "O": 0.24, "Hf": 0.02, "Al": 0.0, "V": 0.72}, "threshold_shift_V": -0.304, "largest_force_left_eV_per_angstrom": 0.245, "dopants": {"Al": {"effective_coordination_number": 3.92, "oxygen_bond_angstrom": 1.779, "share_of_its_oxygens_on_Si": 0.32, "share_of_its_oxygens_on_Hf": 0.58}, "V": {"effective_coordination_number": 3.83, "oxygen_bond_angstrom": 1.714, "share_of_its_oxygens_on_Si": 0.38, "share_of_its_oxygens_on_Hf": 0.38}}, "Si_O_Si_bridges": 43, "oxygens_on_one_Si": 10, "O_O_bonds": 0}, "structure_from_the_learned_potentials": {"cell_angstrom": [10.5, 10.5, 29.0], "elements": "Si O O O O Si O Si O O O O O O O O Si O O O O Si Si O Si Si Si Si O O O O O O O O O Si O O O Si Si O O O Si O Si Si Si Si O O Si O O O O O O O Si Si O O Si Si O Si O O Hf O O O Hf O O Hf O Hf Hf Hf O O O Hf Hf Hf O O O O O O O O O O O Hf O Hf Hf O O O Hf Hf O Hf O Hf O O O O O Hf Hf O O O O O Hf O O O O Hf Hf O Hf O O O O O O O Hf Hf Al V O O O O O Al Al V O Al O O O O Al O O O Al O", "tags": "1111100110011010000000000111011101111111110010011001101101101011000000012121111111212112121212121221222211211111112122222122211122122111222212221111111111111111111111", "positions_angstrom": [[1.704, 9.494, 11.514], [5.879, 2.588, 9.976], [9.437, 6.583, 15.217], [2.052, 7.93, 11.18], [4.349, 0.462, 10.466], [8.188, 0.898, 6.922], [1.486, 5.811, 5.273], [4.894, 1.884, 11.082], [1.089, 5.67, 12.334], [5.612, 6.841, 7.269], [10.018, 4.666, 8.532], [8.247, 3.379, 10.202], [6.925, 7.204, 13.762], [2.063, 1.444, 7.893], [8.689, 9.21, 10.528], [3.98, 1.221, 5.944], [5.26, 0.381, 6.515], [0.76, 6.857, 7.588], [5.217, 0.581, 8.115], [10.128, 4.132, 6.026], [8.543, 2.496, 7.248], [6.962, 6.324, 8.068], [1.515, 7.2, 6.182], [6.756, 0.891, 6.11], [4.861, 9.972, 9.223], [2.1, 6.316, 11.236], [9.51, 2.419, 10.598], [8.322, 10.335, 14.684], [9.312, 0.175, 5.947], [3.834, 3.092, 11.434], [6.063, 4.563, 11.587], [3.604, 5.768, 11.502], [3.102, 7.544, 6.396], [0.197, 9.609, 12.09], [5.639, 1.675, 12.555], [2.657, 9.947, 12.727], [6.223, 9.342, 9.829], [1.314, 3.027, 14.642], [1.646, 10.374, 10.099], [10.355, 1.721, 9.372], [6.552, 5.294, 9.273], [5.75, 1.596, 14.174], [1.259, 4.335, 5.986], [4.125, 8.691, 8.53], [1.609, 5.733, 9.817], [7.865, 5.227, 7.202], [2.407, 1.551, 6.262], [8.427, 9.717, 13.193], [10.358, 4.634, 12.506], [0.943, 5.465, 8.409], [9.067, 4.085, 7.281], [7.714, 9.166, 9.245], [7.141, 0.932, 14.613], [0.387, 9.993, 7.812], [9.194, 10.067, 11.808], [9.664, 0.421, 15.316], [1.448, 0.438, 5.566], [9.015, 1.166, 11.517], [4.601, 4.509, 13.603], [7.754, 7.709, 8.5], [10.473, 3.426, 11.428], [8.077, 10.421, 8.267], [6.73, 3.975, 10.226], [4.483, 4.506, 12.014], [0.643, 8.482, 5.629], [5.111, 9.277, 6.19], [0.287, 9.986, 6.188], [4.492, 8.036, 7.074], [2.027, 2.975, 5.529], [0.948, 0.635, 8.813], [1.867, 4.512, 7.489], [10.482, 3.817, 13.978], [8.376, 9.648, 22.189], [7.92, 4.595, 15.087], [4.495, 9.641, 23.675], [3.299, 0.78, 18.107], [9.821, 0.781, 19.58], [0.687, 9.683, 19.767], [5.915, 2.405, 19.593], [9.773, 4.53, 16.047], [6.095, 7.887, 18.209], [4.624, 7.834, 19.628], [0.541, 0.886, 23.286], [2.084, 9.614, 18.203], [7.26, 0.899, 21.906], [6.359, 4.344, 17.743], [0.53, 8.454, 17.594], [5.792, 0.894, 23.299], [7.213, 6.146, 18.314], [3.133, 6.132, 22.195], [8.694, 0.505, 17.917], [1.686, 9.634, 23.713], [5.828, 5.967, 19.775], [4.495, 6.136, 23.677], [1.014, 3.977, 18.728], [1.687, 6.131, 23.714], [0.617, 6.349, 19.618], [6.94, 6.148, 23.727], [1.69, 2.633, 23.713], [8.552, 6.202, 20.064], [4.545, 4.391, 21.712], [0.543, 7.884, 23.29], [4.541, 0.889, 21.714], [0.542, 4.384, 23.289], [2.366, 2.623, 18.014], [3.138, 7.834, 18.105], [4.498, 2.643, 23.668], [7.745, 9.152, 15.718], [4.956, 4.129, 19.56], [9.985, 8.007, 19.573], [8.634, 2.807, 16.59], [4.755, 0.819, 19.571], [0.654, 1.196, 18.04], [9.859, 4.55, 19.61], [9.788, 0.898, 21.702], [3.332, 2.551, 19.98], [9.792, 7.893, 21.706], [4.545, 7.884, 21.717], [9.745, 9.648, 23.66], [5.792, 4.394, 23.301], [8.378, 6.147, 22.195], [8.98, 5.428, 12.595], [7.263, 7.896, 21.909], [6.941, 2.645, 23.721], [6.938, 9.645, 23.718], [8.591, 9.602, 20.023], [2.164, 5.966, 18.352], [8.978, 5.072, 17.83], [2.014, 0.884, 21.898], [9.746, 6.142, 23.668], [5.673, 0.111, 17.445], [8.376, 2.648, 22.19], [3.131, 9.635, 22.196], [5.971, 9.721, 19.879], [7.22, 9.577, 18.283], [3.305, 6.251, 20.107], [9.79, 4.396, 21.706], [2.019, 7.883, 21.905], [7.263, 4.401, 21.911], [2.015, 4.384, 21.9], [9.102, 2.674, 19.97], [9.748, 2.644, 23.662], [5.794, 7.891, 23.304], [3.131, 2.636, 22.191], [4.471, 10.182, 16.208], [3.965, 4.119, 15.226], [4.208, 5.446, 16.058], [1.779, 1.659, 14.041], [3.369, 9.557, 19.999], [0.755, 5.919, 16.808], [4.491, 0.657, 14.667], [2.704, 0.214, 14.286], [9.781, 1.453, 16.728], [6.537, 7.867, 15.283], [8.7, 7.776, 17.93], [8.198, 5.992, 14.032], [5.738, 2.903, 15.194], [6.824, 6.582, 16.273], [5.04, 8.616, 15.502], [0.643, 2.862, 16.155], [7.036, 3.559, 16.269], [2.69, 9.984, 15.979], [3.376, 2.796, 16.302], [2.292, 4.301, 14.596], [10.079, 7.313, 16.68], [3.46, 4.427, 18.261]]}, "structure_after_r2SCAN": {"cell_angstrom": [10.5, 10.5, 29.0], "elements": "Si O O O O Si O Si O O O O O O O O Si O O O O Si Si O Si Si Si Si O O O O O O O O O Si O O O Si Si O O O Si O Si Si Si Si O O Si O O O O O O O Si Si O O Si Si O Si O O Hf O O O Hf O O Hf O Hf Hf Hf O O O Hf Hf Hf O O O O O O O O O O O Hf O Hf Hf O O O Hf Hf O Hf O Hf O O O O O Hf Hf O O O O O Hf O O O O Hf Hf O Hf O O O O O O O Hf Hf Al V O O O O O Al Al V O Al O O O O Al O O O Al O", "tags": "1111100110011010000000000111011101111111110010011001101101101011000000012121111111212112121212121221222211211111112122222122211122122111222212221111111111111111111111", "positions_angstrom": [[1.626, 9.425, 11.45], [5.762, 2.642, 9.938], [9.136, 6.406, 14.96], [1.949, 7.878, 11.07], [4.274, 0.482, 10.409], [8.188, 0.898, 6.922], [1.486, 5.811, 5.273], [4.814, 1.896, 11.045], [0.989, 5.679, 12.279], [5.612, 6.841, 7.269], [10.018, 4.666, 8.532], [8.175, 3.304, 10.169], [6.711, 7.004, 13.447], [2.063, 1.444, 7.893], [8.756, 9.182, 10.44], [3.98, 1.221, 5.944], [5.26, 0.381, 6.515], [0.76, 6.857, 7.588], [5.217, 0.581, 8.115], [10.128, 4.132, 6.026], [8.543, 2.496, 7.248], [6.962, 6.324, 8.068], [1.515, 7.2, 6.182], [6.756, 0.891, 6.11], [4.861, 9.972, 9.223], [2.06, 6.282, 11.215], [9.474, 2.379, 10.533], [8.068, 10.117, 14.514], [9.312, 0.175, 5.947], [3.815, 3.114, 11.545], [6.047, 4.546, 11.613], [3.567, 5.777, 11.532], [3.102, 7.544, 6.396], [0.151, 9.556, 12.117], [5.591, 1.56, 12.458], [2.651, 9.831, 12.599], [6.232, 9.369, 9.841], [1.123, 2.837, 14.379], [1.588, 10.363, 10.095], [10.311, 1.695, 9.307], [6.549, 5.302, 9.283], [5.541, 1.429, 14.064], [1.259, 4.335, 5.986], [4.125, 8.691, 8.53], [1.644, 5.652, 9.803], [7.865, 5.227, 7.202], [2.407, 1.551, 6.262], [8.227, 9.612, 12.996], [10.282, 4.608, 12.34], [0.943, 5.465, 8.409], [9.067, 4.085, 7.281], [7.711, 9.166, 9.224], [6.883, 0.706, 14.565], [0.387, 9.993, 7.812], [9.168, 10.028, 11.747], [9.423, 0.178, 15.134], [1.448, 0.438, 5.566], [9.028, 1.136, 11.491], [4.61, 4.734, 13.68], [7.754, 7.709, 8.5], [10.484, 3.404, 11.278], [8.077, 10.421, 8.267], [6.685, 3.971, 10.22], [4.472, 4.545, 12.081], [0.643, 8.482, 5.629], [5.111, 9.277, 6.19], [0.287, 9.986, 6.188], [4.492, 8.036, 7.074], [2.027, 2.975, 5.529], [0.948, 0.635, 8.813], [1.867, 4.512, 7.489], [10.341, 3.754, 13.792], [8.054, 9.428, 21.915], [7.713, 4.375, 14.789], [4.173, 9.421, 23.402], [2.916, 0.624, 17.892], [9.489, 0.567, 19.324], [0.369, 9.488, 19.491], [5.615, 2.173, 19.32], [9.555, 4.372, 15.808], [5.783, 7.662, 17.929], [4.319, 7.62, 19.363], [0.219, 0.666, 23.012], [1.789, 9.404, 17.929], [6.939, 0.679, 21.632], [6.066, 4.145, 17.442], [0.206, 8.343, 17.27], [5.471, 0.674, 23.026], [6.909, 5.926, 18.039], [2.811, 5.912, 21.921], [8.324, 0.295, 17.676], [1.364, 9.414, 23.44], [5.529, 5.752, 19.504], [4.173, 5.915, 23.403], [0.722, 3.802, 18.448], [1.366, 5.911, 23.44], [0.33, 6.171, 19.264], [6.618, 5.927, 23.454], [1.368, 2.412, 23.439], [8.251, 5.992, 19.794], [4.223, 4.171, 21.438], [0.221, 7.664, 23.017], [4.219, 0.669, 21.44], [0.22, 4.164, 23.016], [2.039, 2.443, 17.706], [2.853, 7.645, 17.827], [4.176, 2.423, 23.395], [7.485, 8.884, 15.471], [4.667, 3.897, 19.335], [9.692, 7.792, 19.307], [8.432, 2.62, 16.323], [4.412, 0.612, 19.313], [0.279, 1.052, 17.764], [9.572, 4.358, 19.334], [9.466, 0.678, 21.428], [3.035, 2.334, 19.759], [9.471, 7.672, 21.433], [4.224, 7.663, 21.443], [9.424, 9.427, 23.386], [5.47, 4.174, 23.028], [8.056, 5.927, 21.921], [8.861, 5.319, 12.337], [6.941, 7.675, 21.636], [6.619, 2.425, 23.448], [6.616, 9.425, 23.445], [8.268, 9.379, 19.759], [1.939, 5.75, 18.002], [8.671, 4.85, 17.57], [1.692, 0.664, 21.624], [9.425, 5.922, 23.394], [5.312, -0.147, 17.235], [8.055, 2.428, 21.917], [2.809, 9.415, 21.923], [5.644, 9.492, 19.644], [6.886, 9.343, 18.064], [2.99, 6.045, 19.816], [9.468, 4.176, 21.432], [1.697, 7.662, 21.631], [6.941, 4.181, 21.637], [1.693, 4.163, 21.626], [8.811, 2.47, 19.7], [9.427, 2.424, 23.388], [5.472, 7.671, 23.03], [2.809, 2.415, 21.918], [4.242, 9.9, 15.923], [3.683, 4.079, 15.083], [3.321, 5.395, 15.97], [1.38, 1.376, 13.879], [3.052, 9.342, 19.731], [0.446, 5.782, 16.538], [4.243, 0.53, 14.502], [2.474, 0.068, 14.136], [9.418, 1.196, 16.534], [6.275, 7.624, 14.966], [8.404, 7.546, 17.664], [7.964, 5.775, 13.74], [5.503, 2.757, 15.012], [6.463, 6.334, 15.971], [4.79, 8.414, 15.114], [0.553, 2.84, 15.928], [6.835, 3.391, 16.007], [2.461, 9.771, 15.766], [3.149, 2.679, 16.03], [2.292, 3.877, 13.999], [9.772, 7.172, 16.397], [3.181, 4.159, 18.063]]}, "run_times": ["melt and quench of 2 cells with the learned potential PET-MAD, 64 runs (166 atoms): 2,394 to 5,449 s each on 4 vCPUs (AMD EPYC, Intel Xeon).", "r²SCAN relaxation, 128 runs (166 atoms): 111 to 646 s each on 16 vCPUs (AMD EPYC, Intel Xeon).", "HSE06 single point, 4 runs (166 atoms): 408 to 1,117 s each on 16 vCPUs (AMD EPYC, Intel Xeon)."]}